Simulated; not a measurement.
{"subject": "Segregation of O as an interstitial to the Σ9 (221)[1-10] symmetric tilt boundary of NiAl (CsCl type)", "series": ["Guests as interstitials at the Σ9 (221)[1-10] symmetric tilt boundary of NiAl (CsCl type), in which the guest changes", "O as an interstitial at the grain boundaries of NiAl (CsCl type), in which the boundary changes"], "method": "Plane-wave PAW r²SCAN, at a cutoff of 540 eV, with no spin–orbit coupling, zero-point energy or entropy. The periodic cell has 168 sites and one guest for every 0.74 nm² of the boundary, 8.6 Å from its images. Its size is fixed, and its second boundary, whose atoms are held, is 13.9 Å away. The learned potential PET-MAD proposed forms at the boundary from 66 starts. r²SCAN relaxed 8 of those forms, mostly the likeliest to be lowest. The perfect crystal, in a cell of 128 sites, was searched likewise. The potential also started the guest on the host's sites, with that atom pushed into a hole or onto the face, and in further holes. Forms that DFT found lower from those are included. Throughout, the perfect crystal included, the guest is an added atom. It may prefer another sort of site, which isn't compared here. A guest beside a vacancy wasn't tried, and a large one may lie lower there. Relaxations ran to 0.015 eV/Å, looser than the program's default, on 5 k-points with a Gaussian smearing of 0.25 eV. Each energy is a single point on 30 k-points, at a smearing of 0.15 eV, with a search for lower electronic states, extrapolated to no smearing. In those the program solves a few k-points and interpolates to the rest, which isn't its default, and the search's trials take a coarser mesh. The other cells' meshes are about as dense. The other methods are such single points on r²SCAN's lowest structures, scaled to their own volume of NiAl: PBEsol (510 eV, lengths × 0.9993) and RPBE (510 eV, lengths × 1.0186). Neighbours are an element's atoms up to 1.25 times as far as its nearest. A Bader charge is left out where the program warned that the basins are ill-defined. A segregation energy is a form's energy less that of the guest's lowest form in the perfect crystal, so a negative one means that the boundary binds it. Whether the guest would dissolve or precipitate isn't tested.", "known_errors": "In our tests on 6 cases in conducting compounds, twice the area moved the lowest segregation energy by 0.03 eV on average (3% of the mean size, and at most 0.05 eV), and the change in the work of separation by 0.02 eV on average (2% of the mean size, and at most 0.03 eV). Harder searches on other potentials found a form over 0.05 eV lower, in the bulk or at the boundary, in 1 of 20 random cases, and on the faces in 1 of 20. The wider cells were of NiAl, RuAl and TiN, the searches were in those, ZrN and TaN, and neither had a silicide or an antisite. An added guest in a conducting compound has many forms. ", "lab_check": "Too few measurements could be compared to pass or fail our segregation energies in conducting compounds. Against the only one, a loosely measured free energy in NiAl, r²SCAN bound the guest too strongly, by 438% of the measured size.", "clean_boundary": {"method": "r²SCAN", "crystal": "CsCl type", "sigma": 9, "disorientation_deg": 38.94, "energy_J_m2": 1.198, "excess_volume_A": 0.5, "roomiest_hole_radius_A": 2.11, "roomiest_hole_radius_in_the_bulk_A": 1.6, "repeat_in_coincidence_cells": 1, "found_by": "A search of 5,180 trials on interatomic potentials, ranked by the learned PET-MAD, varied the grains' slide, the boundary's number of atoms and its repeat, at the crystal's composition. r²SCAN relaxed the lowest candidates, and this is the lowest of those that ended soundly, or the simplest that ties with it. Another form lies within 3% of its energy."}, "in_the_perfect_crystal": [{"form": "interstitial", "r²SCAN": {"nearest_site_of_the_clean_cell_A": 1.59, "guest_to_neighbours_A": {"Al": [1.77, 1.77], "Ni": [1.92, 1.92]}, "guest_Voronoi_volume_A3": 8.4, "largest_move_of_the_host_A": 0.33, "guest_Bader_charge_e": -1.6}}], "at_the_boundary": [{"form": "interstitial, 0.3 Å from the plane", "such_places_per_nm2": 8.13, "r²SCAN": {"nearest_site_of_the_clean_cell_A": 1.6, "guest_to_neighbours_A": {"Al": [1.81, 1.81, 1.92], "Ni": [2.04]}, "guest_Voronoi_volume_A3": 10.1, "largest_move_of_the_host_A": 0.33, "segregation_energy_eV": -2.0}}, {"form": "interstitial, 0.5 Å from the plane", "such_places_per_nm2": 4.06, "r²SCAN": {"nearest_site_of_the_clean_cell_A": 1.8, "guest_to_neighbours_A": {"Al": [1.89, 1.9, 1.95, 1.95], "Ni": [2.38, 2.98, 2.98]}, "guest_Voronoi_volume_A3": 9.3, "largest_move_of_the_host_A": 0.29, "guest_Bader_charge_e": -1.83, "segregation_energy_eV": -1.6}}, {"form": "interstitial, on the plane", "such_places_per_nm2": 4.06, "r²SCAN": {"nearest_site_of_the_clean_cell_A": 1.71, "guest_to_neighbours_A": {"Al": [1.83, 1.91, 1.92], "Ni": [2.02]}, "guest_Voronoi_volume_A3": 9.6, "largest_move_of_the_host_A": 0.31, "guest_Bader_charge_e": -1.74, "segregation_energy_eV": -1.6}}, {"form": "interstitial, 0.8 Å from the plane", "such_places_per_nm2": 8.13, "r²SCAN": {"nearest_site_of_the_clean_cell_A": 1.6, "guest_to_neighbours_A": {"Al": [1.82, 1.84, 1.99], "Ni": [1.99]}, "guest_Voronoi_volume_A3": 10.2, "largest_move_of_the_host_A": 0.26, "guest_Bader_charge_e": -1.69, "segregation_energy_eV": -1.5}}, {"form": "interstitial, 1.6 Å from the plane", "such_places_per_nm2": 8.13, "r²SCAN": {"nearest_site_of_the_clean_cell_A": 1.84, "guest_to_neighbours_A": {"Al": [1.91, 1.93, 1.95, 2.1], "Ni": [1.99, 2.38]}, "guest_Voronoi_volume_A3": 8.8, "largest_move_of_the_host_A": 0.23, "guest_Bader_charge_e": -1.76, "segregation_energy_eV": -1.32}}, {"form": "interstitial, 1.5 Å from the plane", "such_places_per_nm2": 8.13, "r²SCAN": {"nearest_site_of_the_clean_cell_A": 1.84, "guest_to_neighbours_A": {"Al": [1.88, 1.89, 1.9], "Ni": [2.01, 2.5]}, "guest_Voronoi_volume_A3": 9.7, "largest_move_of_the_host_A": 0.18, "guest_Bader_charge_e": -1.7, "segregation_energy_eV": -1.19}}], "lowest_form": {"segregation_energy_eV": {"r²SCAN": -2.0, "PBEsol": -1.84, "RPBE": -1.77}, "agreement": "The methods agree on the sign. In r²SCAN, PBEsol and RPBE the boundary binds the guest. They span 0.23 eV, or 12% of the largest."}, "cohesion": {"method": "The cell is parted at a weak cut, though not the weakest, by 13 Å of vacuum, with a dipole correction, and relaxed. The change in the work of separation is the guest's energy on the faces less that in its lowest form at the boundary (Rice and Wang's measure), so a positive one strengthens it and a negative one embrittles it. This is ideal brittle parting, with no plasticity, and it matters only as far as the guest gathers there. r²SCAN relaxed 5 of the potential's forms on the faces.", "lab_check": "Too few measurements could be compared to pass or fail our changes to cohesion in conducting compounds. r²SCAN had the right sign for 0 of 2 guests that mechanical tests find to strengthen NiAl's boundaries, or for 2 of 2 with the guest left where the cut finds it. No other compound was checked.", "with_the_guest_in_its_lowest_form_on_or_just_under_either_face": {"form": "added, 0.7 Å beneath the outermost plane of a face that ends in Ni, though open to the vacuum, near a site of Ni, whose atom it has pushed out", "r²SCAN": {"site_without_the_guest": {"neighbours": "4 Al at a mean 2.41 Å and 2 Ni at a mean 2.56 Å"}, "guest_to_the_pushed_atom_A": 3.54, "guest_off_that_site_A": 0.91, "guest_to_neighbours_A": {"Al": [1.82, 1.85, 1.89]}, "largest_move_of_the_host_but_for_the_pushed_atom_A": 0.67, "guest_Bader_charge_e": -1.79, "change_in_work_function_eV": -0.03, "segregation_energy_eV": -3.19}, "at_this_coverage": {"r²SCAN": {"J_m2": -0.26, "percent_of_the_clean_work": -6.4}}}, "with_the_guest_left_where_that_cut_finds_it": "That cut misses the guest, which stays 1.3 Å under a face."}, "structure": {"about": "The lowest form at the boundary, relaxed in r²SCAN, in Å, from the guest outwards. The boundary is normal to z.", "cell": [[6.075, 6.075, 0.0], [-6.075, 6.075, 0.0], [0.0, 0.0, 27.729]], "atoms": "O 0.00 0.00 0.00; Al -1.65 0.73 -0.07; Al 0.88 -1.41 0.72; Al 0.51 -0.36 -1.82; Ni 0.68 0.92 1.69; Ni -1.62 -1.56 -1.50; Al 0.57 2.71 0.13; Al 2.77 0.72 0.04; Ni -1.54 1.00 -2.52; Ni 2.62 -1.41 -1.19; Ni 0.58 -3.01 -1.07; Ni -1.43 2.51 1.65; Ni 0.62 -1.25 3.10; Al -1.42 0.23 3.12; Ni -1.44 3.03 -1.07; Al 0.53 2.43 -2.64; Ni 2.55 0.94 -2.43; Al -1.42 -3.39 0.09; Al -3.52 -1.33 0.59; Ni -3.44 0.84 1.60; Al -1.41 -2.60 2.62; Ni 0.61 -3.57 1.69; Ni 2.65 2.55 1.65; Al -3.54 -0.29 -1.96; Al 2.65 0.21 3.08; Ni 2.56 2.98 -1.05; Ni 0.48 -2.35 -3.37; Al -1.51 -1.00 -3.83; Ni 0.53 0.40 -4.20; Ni 0.62 1.36 4.02; Al 2.60 -3.42 0.10; Al 0.61 3.43 2.64; Al 2.65 -2.64 2.64; Al 2.54 -1.02 -3.75; Ni -3.44 -1.25 3.06; Al -1.51 -3.68 -2.69; Al 4.63 -1.33 0.64; Ni 0.57 4.66 -1.26; Al 4.62 -0.36 -1.93; Ni 4.68 0.87 1.62; Al -3.54 2.47 -2.66; Ni -1.51 3.69 -3.39; Al -1.49 1.73 -4.80; Al -1.42 2.77 4.35; Ni -1.41 -1.86 4.88; Al 0.57 -5.38 0.02; Ni -3.54 -2.37 -3.38; Ni -3.45 1.36 3.99; Al 0.61 -0.57 5.40; Al 0.61 -3.31 4.35; Ni -3.54 0.43 -4.29; Al 2.55 1.71 -4.74; Ni 0.52 -5.09 -2.47; Ni 4.67 -1.25 3.08; Al 2.64 2.78 4.34; Ni 2.63 -1.86 4.88; Al 0.52 -1.64 -5.70; Ni -1.42 0.78 5.78; Ni 0.54 3.06 -5.18; Ni -1.52 -3.01 -5.20; Ni 4.57 0.39 -4.25; Al -5.46 0.21 3.08; Ni 4.66 1.37 3.99; Al 0.53 5.06 -3.78; Ni -1.50 -0.31 -6.18; Ni 2.63 0.79 5.77; Al -3.44 -0.57 5.37; Al 0.51 -4.34 -4.76; Ni 0.60 4.21 4.88; Ni 2.54 -3.00 -5.18; Ni 2.56 -0.32 -6.13; Al 0.60 2.15 6.30; Al 0.54 1.04 -6.62; Al -3.53 -1.65 -5.71; Al 4.65 -0.57 5.37; Ni 0.60 -2.60 6.76; Al -1.49 4.42 -5.71; Al -3.45 2.14 6.29; Al -1.43 -1.24 7.25; Al -1.42 -3.93 6.29; Al -3.51 1.05 -6.65; Ni -1.47 2.40 -7.16; Ni -1.43 3.49 6.75; Ni 0.59 0.12 7.75; Al 2.62 -1.23 7.25; Ni 0.60 -5.29 5.78; Ni 2.56 2.39 -7.12; Ni -3.45 -2.59 6.75; Ni 0.54 -3.67 -7.14; Al -1.49 -2.34 -7.60; Al 4.58 1.04 -6.64; Ni 0.54 -0.98 -8.10; Ni -5.54 -0.30 -6.15; Al 2.57 -2.34 -7.59; Al -1.44 1.45 8.18; Ni -3.46 0.11 7.73; Al 0.55 3.73 -7.59; Al -1.48 0.38 -8.52; Al 2.61 1.45 8.17; Al 0.59 4.84 7.25; Al 2.57 0.37 -8.50; Ni -3.51 -0.97 -8.12; Ni 4.64 0.12 7.73; Ni 0.58 2.81 8.70; Ni 0.55 1.67 -9.01; Al 0.58 -1.92 9.13; Ni 4.60 -0.98 -8.11; Ni -1.44 -3.27 8.70; Al 0.59 -4.63 8.18; Ni 2.61 -3.27 8.70; Ni -1.45 -0.60 9.64; Ni -3.50 1.67 -9.02; Al -3.47 -1.92 9.12; Ni 2.60 -0.60 9.64; Al 0.55 -2.96 -9.54; Ni -1.48 -1.56 -9.89; Al -1.44 4.16 9.12; Ni -1.48 -4.41 -9.01; Al -1.47 3.12 -9.55; Al -5.53 0.38 -8.51; Al 0.58 0.82 10.12; Ni 2.57 -1.55 -9.88; Al 2.58 3.11 -9.53; Al -3.47 0.81 10.11; Ni -1.45 2.17 10.49; Al 0.56 -0.41 -10.80; Ni 0.56 4.52 -9.88; Ni -1.47 1.06 -10.81; Ni 2.60 2.17 10.49; Ni 0.58 5.47 9.64; Al 4.63 0.81 10.11; Ni 2.58 1.06 -10.80; Ni 0.58 -3.91 10.49; Al -3.49 -0.40 -10.80; Ni 0.57 -1.17 11.43; Al 0.56 2.44 -11.26; Al -1.45 -2.64 11.21; Al 0.57 3.43 11.21; Al 4.61 -0.41 -10.80; Al 2.60 -2.64 11.21; Al -1.47 -3.64 -11.26; Ni 0.56 -5.01 -10.81; Ni -3.48 -1.18 11.43; Al -3.49 2.44 -11.26; Al -1.46 0.13 11.98; Al 2.59 0.13 11.98; Ni 4.62 -1.18 11.43; Ni -1.46 -1.03 -12.26; Ni 0.56 -2.70 -12.19; Ni 2.59 -1.03 -12.26; Ni 0.56 1.23 12.63; Ni -1.46 3.38 -12.19; Ni 2.59 3.38 -12.19; Ni -3.49 1.23 12.63; Al -5.51 0.13 11.98; Ni -1.46 2.83 12.80; Ni 0.56 -3.25 12.80; Ni 0.56 5.04 -12.26; Al -1.46 1.15 -13.23; Ni 2.59 2.83 12.80; Ni 4.61 1.23 12.63; Al 2.59 1.15 -13.23; Al 0.56 -0.87 -13.82; Al 0.56 -4.92 -13.23; Al -1.46 -2.81 -13.78; Al 0.56 3.26 -13.78; Al -3.49 -0.87 -13.82; Al 2.59 -2.81 -13.78; Al 4.61 -0.87 -13.82"}, "run_times": ["relaxations with the learned potential PET-MAD, which propose the guest's sites, 4 runs (128 to 168 atoms): 135 to 529 s each on 16 vCPUs (AMD EPYC, Intel Xeon).", "r²SCAN relaxation, 12 runs (128 to 169 atoms): 140 to 591 s each on 8 vCPUs (AMD EPYC, Intel Xeon).", "r²SCAN single point, with a search for lower electronic states, in the DFT code, 2 runs (128 to 169 atoms): 41 to 136 s each on one H100.", "r²SCAN single point, with a search for lower electronic states, in the DFT code, 3 runs (129 to 169 atoms): 42 to 107 s each on one H200.", "PBEsol stresses of the perfect crystal, for its lattice, in the DFT code (2 atoms): 5 s on 16 vCPUs (AMD EPYC).", "PBEsol single point, with a search for lower electronic states, in the DFT code, 6 runs (128 to 169 atoms): 19 to 34 s each on one H200.", "RPBE stresses of the perfect crystal, for its lattice, in the DFT code (2 atoms): 7 s on 16 vCPUs (AMD EPYC).", "RPBE single point, with a search for lower electronic states, in the DFT code, 5 runs (129 to 169 atoms): 21 to 49 s each on one H200.", "RPBE single point, with a search for lower electronic states, in the DFT code, 2 runs (128 to 169 atoms): 23 to 42 s each on one H100.", "r²SCAN single point, with a search for lower electronic states, in the DFT code, 7 runs (168 to 169 atoms): 880 to 1,084 s each on 16 vCPUs (AMD EPYC).", "r²SCAN relaxation, 6 runs (168 to 169 atoms): 12 to 17 s each on one H200.", "r²SCAN relaxation, 3 runs (168 to 169 atoms): 16 to 24 s each on one H100.", "PBEsol single point, with a search for lower electronic states, in the DFT code (169 atoms): 38 s on one H100."]}